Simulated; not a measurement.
{"formula": "MnNi9Al2", "space_group": "P4/mmm", "property": "electric field gradients and quadrupole couplings", "method": {"name": "r²SCAN", "program": "our DFT code", "known_error": "In our tests on 74 crystals, none a known magnet or with a U, 83 quadrupole couplings lay typically 10% from the measured ones, but small ones can be far off, and in four salts with nearly degenerate d orbitals Fe's Mössbauer splittings were mostly 1.6 to 3 times too large."}, "notes": ["The gradients are for atoms at rest. Vzz is the tensor's principal value of largest size. A coupling is the size of eQVzz/h, for the isotope's tabulated quadrupole moment Q (Stone, IAEA, INDC(NDS)-0833, 2021). A site's number counts its element's sites in the structure's order.", "The gradient at Ni1, Ni2, Ni3 and Ni4 is less sure than the known error says. In our repeats of gradients over 0.3 × 10²¹ V/m² that passed our other checks, our DFT code's and VASP's sizes differed by over a quarter at 17 of 48 sites of Ni and 12 of 44 of Ir, against 4% of all others.", "The gradients are those of the magnetic state, whose order, uneven filling of the orbitals or slight distortion can give a site a gradient or an asymmetry that the structure's symmetry forbids. Where it makes a site's atoms differ, the largest is given. An NQR line leaves out the hyperfine field of that order, which would split it.", "The remaining notes are on the crystal's structure and ground state.", "r²SCAN can give a metal moments that are too large, or that the real one lacks, and can choose the wrong order."], "caution": "Some of these results are doubtful; see the notes after them.", "values": {"sites": {"Mn": {"Vzz_1e21_V_per_m2": 0.1, "asymmetry": 0.0, "isotope": "55Mn", "quadrupole_coupling_size_MHz": 0.766, "highest_NQR_line_MHz": 0.23}, "Ni1": {"Vzz_1e21_V_per_m2": 1.08, "asymmetry": 0.0, "isotope": "61Ni", "quadrupole_coupling_size_MHz": 4.22, "highest_NQR_line_MHz": 2.11}, "Ni2": {"Vzz_1e21_V_per_m2": -1.77, "asymmetry": 0.02, "isotope": "61Ni", "quadrupole_coupling_size_MHz": 6.94, "highest_NQR_line_MHz": 3.47}, "Ni3": {"Vzz_1e21_V_per_m2": -1.07, "asymmetry": 0.0, "isotope": "61Ni", "quadrupole_coupling_size_MHz": 4.21, "highest_NQR_line_MHz": 2.1}, "Ni4": {"Vzz_1e21_V_per_m2": -0.19, "asymmetry": 0.65, "isotope": "61Ni", "quadrupole_coupling_size_MHz": 0.76, "highest_NQR_line_MHz": 0.406}, "Al": {"Vzz_1e21_V_per_m2": -0.05, "asymmetry": 0.0, "Vzz_axis": "along c", "isotope": "27Al", "quadrupole_coupling_size_MHz": 0.185, "highest_NQR_line_MHz": 0.055}}}, "structure": {"cell": {"a": 3.539, "c": 10.576}, "sites": [["Mn", "1a", 0, 0, 0], ["Ni", "1c", 0.5, 0.5, 0], ["Ni", "2e", 0, 0.5, 0.5], ["Ni", "2h", 0.5, 0.5, 0.3344], ["Ni", "4i", 0, 0.5, 0.1681], ["Al", "2g", 0, 0, 0.3341]], "relaxed_in": "r²SCAN", "starting_structure": "a calculated one from the Alexandria database"}, "ground_state": {"method": "r²SCAN", "program": "our DFT code", "energy_above_hull_meV_per_atom": 8, "magnetic_order": "ferromagnetic"}, "notes_on_the_results": {"notes": ["At Al, a coarser mesh of k-points changes the gradient by 12%.", "By Löwdin's projections, Al's p orbital along the axis of Vzz holds 0.88 electrons, and the two across it 0.86 each on average. These counts move charge from anions to cations, so they compare only between sites with like neighbours, and to about 0.03 electron. In our tests an imbalance of under 0.2 electron followed the gradient poorly.", "At Mn, Ni1, Ni2, Ni3 and Ni4, a coarser mesh of k-points may change the gradient by up to a quarter, or by 0.04 × 10²¹ V/m² where it is small."]}, "run_times": {"this_property": ["Our DFT code, r²SCAN single point with electric field gradients, 2 runs (12 atoms, spin-polarised): 53 s (726 k-points) and 83 s (1,352 k-points) on 16 vCPUs (Intel Xeon).", "Our DFT code, r²SCAN single point (12 atoms, 726 k-points, spin-polarised): 25 s on 16 vCPUs (AMD EPYC).", "Together these used 43 vCPU-minutes."]}}